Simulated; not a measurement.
{"formula": "Ti2MoNi", "space_group": "P4/mmm", "property": "Bader charges", "method": {"name": "r²SCAN, with Bader's analysis of the density", "program": "our DFT code", "known_error": "In our tests on over 100 crystals, our DFT code's and VASP's mean charges of an element differed by 0.01 e in the median, and by about 0.3 e at most, in perchlorates, where our DFT code's match a calculation with all the electrons."}, "notes": ["A Bader charge is not an oxidation state: in a salt it's usually smaller, and in an alloy it also counts how the atoms share the space.", "Our own script averages the atoms' charges, and gives any maximum of the density on a bond between two like atoms of a non-metal or metalloid to those atoms.", "Electrons between the atoms, as in an electride, count as an atom's unless the density has a maximum there."], "values": {"mean_charges_e": {"Ti": 1.19, "Mo": -1.13, "Ni": -1.26}, "mean_basin_volumes_Å3": {"Ti": 10.3, "Mo": 20.1, "Ni": 17.5}}, "structure": {"cell": {"a": 3.111, "c": 6.025}, "sites": [["Ti", "2g", 0, 0, 0.2521], ["Mo", "1c", 0.5, 0.5, 0], ["Ni", "1d", 0.5, 0.5, 0.5]], "relaxed_in": "r²SCAN", "starting_structure": "a calculated one from the Open Quantum Materials Database"}, "ground_state": {"method": "r²SCAN", "program": "our DFT code", "energy_above_hull_meV_per_atom": 21, "magnetic_order": "none"}, "notes_on_the_results": {"notes": ["The remaining notes are on the crystal's structure and ground state.", "The crystal lies 21 meV per atom above another structure of this formula, one from the Materials Project in space group Fm-3m."]}, "run_times": {"this_property": ["Our DFT code, r²SCAN single point with Bader charges (4 atoms, 3,584 k-points): 34 s on 4 vCPUs (Intel Xeon)."]}}